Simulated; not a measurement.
{"formula": "BaMoO4", "space_group": "I4_1/a", "property": "barrier to an ion's migration", "of": {"ion": "Ba", "charge": 2, "mechanism": "vacancy", "path": "the easiest"}, "method": {"name": "r²SCAN in a supercell, on paths from nudged elastic bands in the learned potential PET-MAD", "program": "The DFT code, with UPET 0.3.1 and ASE 3.30 for the paths", "known_error": "For doubly charged ions in crystals without moments we have compared only four barriers with measurements, which plain r²SCAN missed by 0.1 to 0.3 eV, three of them too low."}, "notes": ["The barrier is the least energy, above the lowest form of one isolated vacancy, at which the hops that were found join into an endless path. The energy to make the vacancy, its binding to other defects, and zero-point motion are left out.", "The supercell has 96 atoms and repeats every 11.2 Å, with the crystal's lattice held. The vacancy is made by removing Ba²⁺, against a uniform background charge, so no polaron goes with it.", "The potential's own values and the size corrections come from structures that the learned potential PET-MAD relaxed and DFT didn't. The potential was trained on r²SCAN, and has no notion of charge.", "Each energy has its own size correction, for the strain between the defect and its periodic copies, which the potential finds in a cell of 192 atoms. By a sum over point charges, the charge's interaction with its copies makes the barrier too high by about 0.5 eV divided by the static permittivity, which wasn't calculated.", "Fixed settings of the search for hops, unless a run says otherwise: BFGS relaxes the defect's forms to 0.015 eV/Å or for 150 steps, whichever comes first. A band starts with 5 to 9 images between its ends, and has springs of 1 eV/Å² and the improved tangent. FIRE moves it to 0.3 eV/Å or for 25 steps, and then, with its top image climbing and looser limits for the others, to 0.04 eV/Å or for 80 steps. A band that passes a resting place is split there. A top image that hasn't settled is then moved on its own, by BFGS. A hop is given up if its ends relax to other places, if over 0.12 eV/Å is left on its top image, or if an atom jumps over 2.2 Å between images. In a larger cell BFGS relaxes each form and saddle to 0.01 eV/Å or for 110 steps, with a saddle kept from moving along its band. Any band still running 120 minutes into the search is stopped, and so is any relaxation at 180 minutes.", "Fixed settings of DFT's correction of a hop: it takes up to 10 quasi-Newton steps, which start from the potential's force constants and move no atom over 0.2 Å. They end once the next is predicted to change the energy by under 0.02 eV, or 0.06 after the last that is allowed, and that change is added. A saddle whose first forces reach 0.15 eV/Å (rms) is also tested by a step off it, if any step is left.", "The remaining notes are on the crystal's structure and ground state.", "In a wide-gap oxide of Ti, V, Nb, Ta, Mo or W, the gap in r²SCAN is typically 0 to 15% below the measured edge of absorption, by our tests."], "caution": "Some of these results are doubtful; see the notes after them.", "values": {"barrier_eV": 1.62, "path_crosses_the_crystal": "in all three directions", "hops_calculated_in_DFT": [{"between": "two Ba sites", "length_Å": 4.25, "direction": "along ⟨201⟩", "saddle_above_the_lowest_form_eV": 1.62}], "neighbours_of_the_moving_ion": {"at_the_limiting_saddle": "4 O at 2.43 to 2.80 Å, 3 more O at 3.22 to 3.53 Å and 4 Mo at 3.57 to 4.12 Å", "nearest_other_atom_there": "O at 3.58 Å", "nearest_O_there_had_they_not_moved": "1.56 to 2.83 Å", "nearest_O_when_it_is_on_its_lattice_site": "8 at 2.75 to 2.79 Å"}, "size_correction_in_the_barrier_eV": -0.07, "by_the_learned_potential_alone": {"barrier_eV": 1.53, "energies_along_the_limiting_hop_without_size_correction_eV": [0.0, 0.25, 0.78, 1.31, 1.6, 1.27, 0.74, 0.23, 0.01], "limiting_hop_bows_by_Å": 0.4}}, "structure": {"origin_choice": 2, "cell": {"a": 5.616, "c": 12.758}, "sites": [["Ba", "4a", 0, 0.25, 0.125], ["Mo", "4b", 0, 0.25, 0.625], ["O", "16f", 0.1208, 0.0177, 0.7025]], "relaxed_in": "r²SCAN", "starting_structure": "a measured one from the Crystallography Open Database"}, "ground_state": {"method": "r²SCAN", "program": "dft", "energy_above_hull_meV_per_atom": 0, "magnetic_order": "none"}, "notes_on_the_results": {"notes": ["For the vacancy, DFT's energy is that of a structure which the potential relaxed and DFT didn't, since DFT's forces on it were already small.", "On the potential's vacancy and saddle, r²SCAN found forces of 0.05 eV/Å (rms). Relaxing the saddle in r²SCAN moved atoms by up to 0.07 Å. That took 1 step for the saddle.", "In the supercell the potential has 1.60 eV for the saddle that limits its own easiest path, and on the same structures, with no atom moved, a second potential, PET-OMat, has 1.65 eV.", "The search follows a limited number of forms and hops, and can miss a lower path. Of 2 candidate hops, 1 was followed to a saddle.", "The remaining notes are on the crystal's structure and ground state.", "Learned potentials relaxed some other structures of this formula and put them higher, and DFT didn't calculate them, so one may still be lower."]}, "run_times": {"this_property": ["The learned potential PET-MAD, relaxations and nudged elastic bands for a vacancy's hops (95 atoms, at least 1 path, minima and saddles relaxed again with 191 atoms): 8.6 min on 16 vCPUs (AMD EPYC).", "The learned potential PET-MAD, finite-difference Hessian to precondition DFT's steps, 2 runs (95 atoms): 76 to 81 s each on 4 vCPUs (Intel Xeon).", "r²SCAN single point, 3 runs (95 atoms, 1 k-point, charged cell): 36 to 39 s each on 4 vCPUs (AMD EPYC), summing to 1.9 min.", "Together these used 2.6 vCPU-hours."]}}